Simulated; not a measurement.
{"formula": "HfCoPtZn", "space_group": "F-43m", "property": "magnetic ordering temperature, exchange couplings and magnons", "method": {"name": "r²SCAN linear response, with a classical Monte Carlo", "program": "The DFT code and UppASD 6.0.2"}, "notes": ["The spins are turned slightly, with all the electrons free to relax, and the energy is mapped on E = −Σ J e·e over pairs of unit vectors, so a positive J favours parallel spins.", "The Curie–Weiss temperature is much rougher than an ordering temperature, and can have the wrong sign where couplings compete.", "A coupling's neighbours are the number of such pairs that an atom of its first site has, on average.", "The values leave out spin–orbit coupling.", "The remaining notes are on the crystal's structure and ground state.", "r²SCAN puts the magnetic metals Cr, Fe and Co too low in energy beside many of their compounds, so one that has been made can seem unstable, most of all where that element is among its competing phases.", "r²SCAN can give a metal moments that are too large, or that the real one lacks, and can choose the wrong order."], "caution": "Some of these results are doubtful; see the notes after them.", "values": {"neel_temperature_K": 512, "mean_field_temperature_K": 661, "curie_weiss_temperature_K": 320, "model_keeps_the_order": true, "magnon_bandwidth_meV": 488, "fastest_magnon_speed_km_per_s": 77, "mean_spins_with_what_they_induce_μB": {"Co": 1.23}, "chief_couplings": [{"pair": "Co–Co", "distance_Å": 4.41, "neighbours": 12, "spins": "67% opposed", "J_meV": -5.3}, {"pair": "Co–Co", "distance_Å": 6.23, "neighbours": 6, "spins": "parallel", "J_meV": 23.4}, {"pair": "Co–Co", "distance_Å": 7.63, "neighbours": 8, "spins": "parallel", "J_meV": -0.38}, {"pair": "Co–Co", "distance_Å": 7.63, "neighbours": 16, "spins": "opposed", "J_meV": -0.28}, {"pair": "Co–Co", "distance_Å": 8.81, "neighbours": 8, "spins": "parallel", "J_meV": 0.6}, {"pair": "Co–Co", "distance_Å": 8.81, "neighbours": 4, "spins": "parallel", "J_meV": 0.3}]}, "structure": {"cell": {"a": 6.23}, "sites": [["Hf", "4a", 0, 0, 0], ["Co", "4c", 0.25, 0.25, 0.25], ["Pt", "4d", 0.75, 0.75, 0.75], ["Zn", "4b", 0.5, 0.5, 0.5]], "relaxed_in": "r²SCAN", "starting_structure": "a calculated one from the Alexandria database"}, "ground_state": {"method": "r²SCAN", "program": "dft", "energy_above_hull_meV_per_atom": 27, "magnetic_order": "antiferromagnetic"}, "notes_on_the_results": {"notes": ["In this calculation it is a metal.", "All of one atom's couplings add up to: Co +169 meV. In such a sum each counts as positive where it favours this order. The model fades them out between 12 and 24 Å, and each sum is of the faded ones, though the chief couplings are given whole. In the model, parallel spins lie 44 meV per spin above this order, with the structure held.", "In the model this order is stable against every small turn, so no spiral, canting or other order lies lower. But the DFT code, with all the couplings that its k-mesh gives and none faded out, warned that the order is unstable. So it is doubtful that the order holds, though the model keeps it.", "The magnons are from linear spin-wave theory without anisotropy. The higher magnons would be broadened by the electrons' spin flips.", "The response is on a k-mesh of 864 points, with a smearing of 0.1 eV.", "A metal's distant couplings converge slowly. In our test on 142 metals of up to 16 atoms, by the force theorem, a k-mesh 1.5 times as fine, with the couplings faded out by 36 Å, changed the mean-field temperature by a median 1%. It changed those stiffnesses and magnon speeds that we would give as values by a median 3%, and one in ten by over 14%, and it reversed the order's stability against small turns in 9 of the metals.", "The remaining notes are on the crystal's structure and ground state.", "The crystal's relaxation moved far from the starting structure.", "The crystal's relaxation began in space group I-4m2 with 4 atoms in the primitive cell, and ended within 0.03 Å of the higher symmetry of space group F-43m."]}, "run_times": {"this_property": ["r²SCAN single point (8 atoms, 108 k-points, spin-polarised, light settings): 12 s on 4 vCPUs (Intel Xeon).", "r²SCAN single point with exchange couplings (8 atoms, 864 k-points, spin-polarised): 16 min on 8 vCPUs (Intel Xeon).", "UppASD, classical Heisenberg Monte Carlo temperature scan with the model's ground state and spin waves (2 spins and 958 couplings per cell, supercells of some thousands of spins): 8.7 min on 2 vCPUs (AMD EPYC).", "Together these used 2.4 vCPU-hours."]}}